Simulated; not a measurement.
{"formula": "SrCm2F8", "space_group": "C2/m", "property": "relaxed structure and formation energy", "method": {"name": "r²SCAN", "program": "dft", "known_error": "On compounds of Pa to Cm in our tests, with or without rVV10, it missed over 50 measured formation enthalpies by 0.07 to 0.08 eV per atom and 147 volumes by 2.2% on average."}, "notes": ["DFT took every step of the relaxation. No distortion of lower symmetry was looked for, except any that an order of spins or orbitals brings, so the crystal may be unstable against one.", "The values with spin–orbit coupling rest on a further run, with no atom moved and the spins started along c. All the others leave it out. With Pa to Cm we haven't tested the coupling's effect on the formation energy against measurement, and it can differ much between functionals and between programs.", "The hull is built from a list of measured and predicted phases of these elements, in the same method. Most of those were relaxed by a learned potential and then loosely by DFT, which in a few left the potential's cell as it was.", "In our tests the cohesive energies of Th to Cm missed by up to 1 eV per atom.", "The density takes Cm's mass number as 247.", "A label such as F1 counts that element's sites, in the structure's order.", "Our list of phases has no other structure of this formula, so none was compared.", "Nearly all the compounds of Cm from which the hull is built are copies of like elements' compounds, so a missing competing phase is likelier than usual.", "Curium has no stable isotope, so this crystal is radioactive.", "Its gap is called direct or indirect in the zone of the magnetic cell, which is twice as large as the crystal's primitive cell and folds its bands.", "The gap of a halide in r²SCAN is typically 25 to 35% too narrow, by our tests.", "With spin–orbit coupling a gap in r²SCAN is usually too narrow, so it needn't be nearer the real one than the gap without.", "r²SCAN can choose the wrong magnetic order, or give one to a crystal that really has none."], "values": {"formation_energy_eV_per_atom": -4.215, "energy_above_hull_meV_per_atom": 47, "cohesive_energy_eV_per_atom": 5.7, "band_gap_eV": 4.81, "gap_is_direct": true, "least_direct_gap_eV": 4.81, "density_g_per_cm3": 7.72, "volume_Å3_per_atom": 14.36, "magnetic_order": "antiferromagnetic", "kind_of_order_is_decided_in_this_method": true, "net_moment_μB_per_formula_unit": 0.0, "formation_energy_with_spin_orbit_eV_per_atom": -4.195, "band_gap_with_spin_orbit_eV": 3.9, "dimensions_of_bonding": 3, "is_polar": false, "nearest_neighbours_Å": {"Cm–F": 2.33, "Sr–F": 2.52}, "neighbours": {"Sr": "12 F at 2.52 to 2.89 Å [SrF₁₂ cuboctahedron]", "Cm": "8 F at 2.33 to 2.38 Å [CmF₈ square antiprism]", "F1": "2 Cm at 2.33 Å and 1 Sr at 2.52 Å", "F2": "2 Cm at 2.37 Å and 1 Sr at 2.57 Å", "F3": "2 Cm at 2.36 and 2.38 Å (109° apart) and 2 Sr at 2.88 and 2.89 Å"}, "shortest_distances_of_other_pairs_Å": {"Cm–Cm": 3.77}, "lowest_mixture_of_other_formulas": [{"formula": "CmF3", "space_group": "Pnma", "share_of_atoms": 0.727, "formation_energy_eV_per_atom": -4.27, "structure_is_by_analogy": true}, {"formula": "SrF2", "space_group": "Fm-3m", "share_of_atoms": 0.273, "formation_energy_eV_per_atom": -4.24, "structure_is_from": "the Materials Project"}], "energy_above_that_mixture_meV_per_atom": 47}, "structure": {"cell": {"a": 7.114, "b": 10.563, "c": 4.315, "beta": 103.12}, "sites": [["Sr", "2a", 0, 0, 0], ["Cm", "4h", 0, 0.3217, 0.5], ["F", "4g", 0, 0.2385, 0], ["F", "4i", 0.3693, 0, 0.1926], ["F", "8j", 0.188, 0.1327, 0.5724]], "relaxed_in": "r²SCAN", "before_relaxation": {"source": "a guess, made by putting other elements into another crystal's structure, with its cell estimated from like compounds, by learned potentials and a fit to DFT's volumes", "space_group": "C2/m", "cell": {"a": 7.13, "b": 10.602, "c": 4.339, "beta": 102.41}, "sites": [["Sr", "2a", 0, 0, 0], ["Cm", "4h", 0, 0.3221, 0.5], ["F", "4g", 0, 0.244, 0], ["F", "4i", 0.3751, 0, 0.1988], ["F", "8j", 0.1882, 0.1339, 0.571]]}}, "notes_on_the_results": {"notes": ["Through its 12 F, Sr shares faces with 2 Sr and 4 Cm, edges with 4 Cm, and corners with 4 Cm. Through its 8 F, Cm shares faces with 2 Sr, edges with 2 Sr and 3 Cm, and corners with 2 Sr and 2 Cm.", "The formation energy is relative to fcc Sr (ferromagnetic in r²SCAN, unlike the real metal; the moments lower that metal by about 8 meV per Sr atom), antiferromagnetic distorted double hcp Cm and F₂ molecules.", "The relaxed crystal is itself among the listed phases, one built by analogy with a form of SrGd₂F₈."]}, "run_times": {"relaxation_and_ground_state": ["r²SCAN single point, 9 runs (spin-polarised): from 28 s (22 atoms, 36 k-points, light settings) to 43 s (11 atoms, 72 k-points, light settings) on 4 vCPUs (Intel Xeon), summing to 5.5 min.", "r²SCAN single point, 10 runs (spin-polarised): from 7 s (22 atoms, 45 k-points, light settings) to 39 s (22 atoms, 144 k-points) on 16 vCPUs (Intel Xeon), summing to 3.1 min.", "r²SCAN relaxation (11 atoms, 72 k-points, spin-polarised, 7 steps): 27 s on 16 vCPUs (Intel Xeon).", "r²SCAN single point with band energies, 3 runs (22 atoms, spin-polarised): from 16 s (18 k-points, bands at 10 k-points) to 58 s (144 k-points, bands at 68 k-points) on 16 vCPUs (Intel Xeon), summing to 1.9 min.", "r²SCAN+SOC single point with band energies, 2 runs (22 atoms, 18 k-points): 3.6 min (bands at 10 k-points) and 28 min (with a search for the band edges over many further k-points) on 16 vCPUs (Intel Xeon).", "Together these used 10 vCPU-hours."]}}